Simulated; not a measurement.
{"material": "amorphous SiO₂/largely crystalline HfO₂ with an oxide layer of Ga, at 10.9×10¹⁴ cations/cm²", "family": "thinner and thicker dipole layers between amorphous silica and largely crystalline hafnia", "design": {"dopant": "Ga", "codopant": null, "share": 50, "cations": 12}, "added_cations_1e14_per_cm2": {"Ga": 10.88}, "method": "Learned potentials made this structure. NEP89 quenched the two films, and PET-MAD relaxed them, and then, with every mass set to 25 u, melted the middle of the stack at 5000 K, held it at 3200 K for 4.5 ps, cooled it to 1400 K in 9 ps and then to 100 K, and relaxed it. r²SCAN at 500 eV (PAW, Γ point, dipole correction) then relaxed it for up to 12 steps, towards 0.12 eV/Å. Atoms tagged 0 stayed where the potentials put them, and those tagged 2 moved as one body. The undoped stacks' and crystalline oxides' values were calculated beforehand in the DFT code, with the same PAW files. A threshold shift is the vacuum step of a blank, which is the same stack with a layer of HfO₂, less this stack's. The blank's layer has as many cations as this one. What HSE06 adds to the blank is taken from a blank with eight. No cell was tested for whether bonds still join the silica to the hafnia.", "check_against_measurements": "At this dose the method failed its check. With La, Al and Y, mean shifts from the blank were 0.37 V off, where predicting no shift gives 0.29, though the three came out in the measured order. From the stack with no layer, which wasn't the check's zero, they were 0.20 V off. The measured values were interpolated or scaled from other doses, and the other elements and quantities are unchecked at this one. No measured shift was compared for Ga.", "limits": "There is no silicon channel, gate metal or fixed charge, and the layer was put at the interface by hand. The potentials have no explicit long-range electrostatics. PET-MAD's energies favour large dipoles more than r²SCAN's do, so it probably exaggerates differences between layers. The slab's free faces can set its gap. The melt's height is fixed by an assumed volume for each oxide, which the added thickness mostly repeats.", "note": "This is one small glass. Its step scatters from glass to glass by 0.6 to 1.2 V, depending on the layer, so only the mean of many is a prediction. A state's shares are as the DFT code divides it among the atoms, and another division would give other shares.", "zero_of_the_shifts": "The blank only adds HfO₂ to HfO₂, which should shift nothing, yet its vacuum step lies 0.41 ± 0.05 V from that of the stack with no layer, for an unknown cause. So the zero of these shifts is unsure by about that much, and those from the blank were mostly more negative than the measured ones.", "threshold_shift_of_all_cells_V": {"mean": 0.132, "standard_error": 0.076, "cells": 128, "mean_from_the_stack_with_no_layer": 0.542}, "r2SCAN": {"vacuum_step_hafnia_less_silica_eV": -1.937, "slab_gap_eV": 3.683, "highest_filled_state_shares": {"O": 0.95, "Si": 0.02, "Hf": 0.0, "Ga": 0.03}, "lowest_empty_state_shares": {"O": 0.56, "Si": 0.04, "Hf": 0.03, "Ga": 0.37}, "threshold_shift_V": 0.466, "largest_force_left_eV_per_angstrom": 0.022, "dopants": {"Ga": {"effective_coordination_number": 3.93, "oxygen_bond_angstrom": 1.862, "share_of_its_oxygens_on_Si": 0.49, "share_of_its_oxygens_on_Hf": 0.43}}, "Si_O_Si_bridges": 40, "oxygens_on_one_Si": 16, "O_O_bonds": 0}, "structure_from_the_learned_potentials": {"cell_angstrom": [10.5, 10.5, 29.0], "elements": "O O O O O Si Si O Si Si Si O Si Si O O O Si O Si Si O O Si Si Si O O O O O Si O O O O O O O O Si O O O Si O O O O O O O O Si O O O Si Si O Si Si Si O Si O Si O O O O O Hf O O O Hf O Hf O O O O O O O Hf O O O Hf Hf O O O O Hf O O O O O O Hf Hf O Hf O Hf O O Hf O O Hf Hf O O Hf O Hf O Hf O Hf O Hf O O Hf O Hf O O Hf O O O O O O O Hf Hf Ga Ga O Ga O O O Ga O O Ga Ga O O O O O O Ga O O O Ga Ga O O Ga Ga Ga O", "tags": "101011000000111100101101001100010011001110100001010111001011010010110110211222221212112212212221212111111112222111222112211211122212121221211211111111111111111111111111111111", "positions_angstrom": [[0.024, 8.168, 11.213], [6.463, 9.793, 5.007], [5.824, 1.816, 16.508], [7.145, 3.904, 5.387], [5.069, 6.302, 16.638], [9.344, 0.796, 8.76], [5.062, 9.721, 5.845], [4.737, 3.018, 5.931], [2.286, 0.317, 5.924], [1.471, 7.931, 7.193], [6.609, 5.971, 8.28], [3.157, 4.156, 7.661], [2.573, 4.121, 14.156], [9.487, 8.575, 12.409], [1.233, 8.132, 8.798], [2.539, 5.15, 10.153], [5.326, 6.929, 7.905], [5.747, 4.28, 6.122], [1.895, 9.874, 10.722], [3.699, 2.698, 7.12], [0.669, 9.041, 10.017], [4.414, 5.726, 12.166], [3.79, 0.089, 5.288], [3.536, 4.622, 11.342], [8.681, 3.822, 5.955], [6.807, 9.943, 8.274], [9.994, 10.029, 9.496], [3.251, 8.086, 15.026], [4.597, 8.189, 5.735], [6.177, 4.528, 7.673], [0.676, 4.201, 8.299], [4.054, 2.286, 9.86], [8.748, 3.639, 7.575], [8.982, 10.395, 5.067], [2.722, 3.922, 12.561], [6.722, 5.843, 9.873], [1.889, 9.407, 6.636], [8.011, 6.479, 7.559], [9.81, 2.164, 9.472], [7.704, 0.74, 8.731], [2.146, 4.093, 8.955], [4.516, 2.015, 8.339], [7.333, 5.212, 12.548], [9.978, 0.842, 7.284], [9.97, 1.032, 5.668], [5.452, 10.163, 7.384], [8.366, 7.775, 5.244], [1.051, 3.652, 14.496], [2.732, 6.909, 6.941], [3.852, 10.022, 12.629], [0.962, 0.732, 5.06], [2.616, 7.776, 12.107], [4.544, 1.08, 10.774], [2.409, 9.382, 12.191], [9.45, 2.54, 5.308], [2.49, 1.681, 6.798], [6.472, 10.376, 12.074], [7.912, 9.303, 5.586], [6.686, 8.933, 11.26], [6.532, 9.144, 9.655], [9.066, 6.73, 6.299], [7.283, 5.01, 14.282], [4.341, 6.862, 6.596], [4.889, 5.607, 5.691], [4.961, 0.616, 12.272], [9.337, 5.275, 5.617], [9.72, 3.67, 8.878], [8.049, 2.313, 12.015], [0.046, 7.358, 6.629], [2.448, 2.639, 9.7], [9.216, 4.555, 10.14], [7.828, 9.237, 7.219], [9.617, 9.349, 22.453], [6.902, 9.156, 19.838], [4.072, 2.339, 20.321], [0.23, 0.599, 22.174], [6.949, 7.598, 23.544], [5.797, 2.348, 23.984], [4.358, 2.347, 22.464], [2.989, 9.34, 23.926], [8.956, 0.304, 17.963], [0.545, 5.849, 23.99], [8.212, 8.703, 16.144], [5.798, 5.852, 23.984], [4.148, 3.99, 18.255], [9.092, 2.288, 20.14], [6.949, 4.099, 23.55], [2.988, 5.843, 23.938], [3.985, 9.475, 20.391], [0.231, 4.097, 22.177], [9.614, 2.349, 22.456], [2.863, 7.5, 19.8], [2.952, 0.597, 21.979], [5.478, 4.097, 22.168], [2.989, 2.339, 23.942], [6.544, 3.731, 18.773], [9.616, 5.849, 22.452], [9.4, 4.243, 18.337], [0.546, 2.346, 23.993], [1.067, 0.762, 18.369], [3.968, 0.7, 18.372], [7.334, 6.483, 14.937], [1.671, 9.122, 19.454], [7.349, 0.182, 16.533], [0.324, 5.826, 18.426], [10.284, 5.963, 16.266], [0.106, 9.453, 18.188], [5.479, 7.595, 22.158], [4.36, 5.845, 22.463], [2.955, 7.585, 21.978], [8.236, 2.352, 23.922], [8.136, 7.476, 19.756], [0.056, 2.609, 16.494], [4.138, 5.707, 20.286], [1.697, 7.594, 23.563], [1.696, 4.094, 23.569], [8.205, 4.099, 21.965], [7.172, 6.814, 18.045], [5.472, 5.644, 18.649], [8.205, 0.603, 21.964], [6.946, 0.599, 23.547], [9.437, 5.857, 20.286], [2.626, 0.667, 19.848], [8.236, 9.349, 23.914], [2.819, 4.045, 19.826], [4.565, 7.666, 18.733], [8.088, 0.395, 19.869], [2.953, 4.086, 21.985], [0.546, 9.346, 23.991], [4.362, 9.345, 22.456], [3.347, 3.053, 15.122], [1.698, 0.595, 23.565], [9.442, 9.418, 20.232], [0.233, 7.599, 22.169], [8.087, 4.254, 19.878], [5.798, 9.349, 23.977], [8.237, 5.852, 23.916], [2.177, 6.809, 17.754], [8.207, 7.596, 21.962], [6.51, 0.874, 18.706], [6.868, 5.878, 20.228], [5.476, 0.599, 22.162], [0.142, 2.548, 18.602], [5.22, 9.601, 18.742], [6.683, 7.487, 16.378], [3.467, 7.004, 13.423], [1.443, 4.05, 18.242], [6.126, 6.24, 11.513], [2.388, 0.535, 15.795], [1.493, 2.427, 20.169], [9.776, 7.603, 18.441], [3.328, 6.743, 16.336], [7.726, 0.813, 14.783], [8.631, 4.154, 14.537], [9.63, 7.661, 15.502], [1.889, 9.455, 15.102], [0.509, 8.86, 16.254], [5.186, 1.716, 13.371], [5.559, 7.932, 11.81], [1.601, 5.892, 20.042], [1.41, 9.75, 13.392], [2.925, 5.641, 14.622], [10.079, 4.245, 15.583], [9.352, 10.159, 12.645], [4.617, 3.637, 10.626], [5.885, 9.267, 16.823], [5.218, 2.349, 18.294], [8.086, 0.852, 13.02], [9.804, 7.665, 13.702], [5.942, 4.211, 14.607], [5.233, 2.585, 14.965], [1.64, 2.099, 15.65], [8.294, 3.952, 11.537], [8.04, 8.189, 11.693]]}, "structure_after_r2SCAN": {"cell_angstrom": [10.5, 10.5, 29.0], "elements": "O O O O O Si Si O Si Si Si O Si Si O O O Si O Si Si O O Si Si Si O O O O O Si O O O O O O O O Si O O O Si O O O O O O O O Si O O O Si Si O Si Si Si O Si O Si O O O O O Hf O O O Hf O Hf O O O O O O O Hf O O O Hf Hf O O O O Hf O O O O O O Hf Hf O Hf O Hf O O Hf O O Hf Hf O O Hf O Hf O Hf O Hf O Hf O O Hf O Hf O O Hf O O O O O O O Hf Hf Ga Ga O Ga O O O Ga O O Ga Ga O O O O O O Ga O O O Ga Ga O O Ga Ga Ga O", "tags": "101011000000111100101101001100010011001110100001010111001011010010110110211222221212112212212221212111111112222111222112211211122212121221211211111111111111111111111111111111", "positions_angstrom": [[-0.067, 8.118, 11.108], [6.463, 9.793, 5.007], [5.643, 1.674, 16.314], [7.145, 3.904, 5.387], [4.923, 6.148, 16.352], [9.315, 0.806, 8.744], [5.062, 9.721, 5.845], [4.737, 3.018, 5.931], [2.286, 0.317, 5.924], [1.471, 7.931, 7.193], [6.609, 5.971, 8.28], [3.157, 4.156, 7.661], [2.394, 4.057, 13.999], [9.409, 8.533, 12.305], [1.218, 8.116, 8.781], [2.559, 5.166, 10.099], [5.326, 6.929, 7.905], [5.747, 4.28, 6.122], [1.805, 9.882, 10.646], [3.699, 2.698, 7.12], [0.594, 9.026, 9.955], [4.357, 5.683, 12.146], [3.79, 0.089, 5.288], [3.514, 4.583, 11.287], [8.681, 3.822, 5.955], [6.807, 9.943, 8.274], [9.912, 10.003, 9.452], [3.152, 8.006, 14.877], [4.597, 8.189, 5.735], [6.177, 4.528, 7.673], [0.676, 4.201, 8.299], [4.021, 2.259, 9.843], [8.748, 3.639, 7.575], [8.982, 10.395, 5.067], [2.634, 3.849, 12.425], [6.72, 5.814, 9.866], [1.889, 9.407, 6.636], [8.011, 6.479, 7.559], [9.81, 2.161, 9.464], [7.676, 0.759, 8.722], [2.143, 4.095, 8.934], [4.516, 2.015, 8.339], [7.202, 5.113, 12.443], [9.978, 0.842, 7.284], [9.97, 1.032, 5.668], [5.452, 10.163, 7.384], [8.366, 7.775, 5.244], [0.873, 3.56, 14.267], [2.732, 6.909, 6.941], [3.74, 9.967, 12.582], [0.962, 0.732, 5.06], [2.554, 7.728, 11.935], [4.447, 0.998, 10.705], [2.32, 9.323, 12.081], [9.45, 2.54, 5.308], [2.49, 1.681, 6.798], [6.364, 10.319, 12.03], [7.912, 9.303, 5.586], [6.602, 8.886, 11.218], [6.506, 9.122, 9.624], [9.066, 6.73, 6.299], [7.132, 4.884, 14.141], [4.341, 6.862, 6.596], [4.889, 5.607, 5.691], [4.849, 0.549, 12.203], [9.337, 5.275, 5.617], [9.725, 3.666, 8.866], [7.865, 2.255, 11.801], [0.046, 7.358, 6.629], [2.425, 2.642, 9.682], [9.21, 4.554, 10.116], [7.828, 9.237, 7.219], [9.435, 9.141, 22.131], [6.731, 8.952, 19.518], [3.939, 2.144, 19.967], [0.048, 0.391, 21.852], [6.766, 7.39, 23.222], [5.615, 2.141, 23.661], [4.176, 2.139, 22.142], [2.807, 9.132, 23.604], [8.796, 0.214, 17.707], [0.363, 5.641, 23.667], [8.093, 8.602, 15.967], [5.616, 5.644, 23.661], [3.944, 3.829, 17.938], [8.919, 2.097, 19.854], [6.767, 3.892, 23.227], [2.806, 5.636, 23.615], [3.804, 9.262, 20.078], [0.048, 3.889, 21.855], [9.432, 2.141, 22.134], [2.673, 7.298, 19.493], [2.77, 0.389, 21.656], [5.295, 3.889, 21.846], [2.807, 2.131, 23.62], [6.341, 3.533, 18.496], [9.434, 5.641, 22.13], [9.203, 4.031, 18.011], [0.363, 2.138, 23.671], [0.904, 0.556, 18.061], [3.767, 0.462, 18.062], [7.256, 6.374, 14.749], [1.466, 8.934, 19.203], [7.189, 0.072, 16.292], [0.126, 5.62, 18.156], [10.122, 5.794, 16.032], [-0.102, 9.278, 17.949], [5.297, 7.387, 21.836], [4.178, 5.637, 22.141], [2.773, 7.377, 21.656], [8.054, 2.145, 23.599], [7.957, 7.279, 19.448], [-0.123, 2.399, 16.21], [3.96, 5.522, 19.969], [1.515, 7.386, 23.241], [1.514, 3.886, 23.247], [8.023, 3.891, 21.642], [7.004, 6.638, 17.755], [5.294, 5.453, 18.34], [8.023, 0.395, 21.642], [6.764, 0.392, 23.225], [9.258, 5.642, 19.968], [2.433, 0.434, 19.525], [8.054, 9.142, 23.592], [2.618, 3.864, 19.504], [4.363, 7.473, 18.408], [7.891, 0.208, 19.579], [2.771, 3.879, 21.663], [0.364, 9.139, 23.668], [4.18, 9.137, 22.133], [3.16, 2.994, 14.977], [1.516, 0.387, 23.243], [9.252, 9.227, 19.925], [0.051, 7.392, 21.847], [7.901, 4.049, 19.56], [5.615, 9.141, 23.655], [8.055, 5.645, 23.594], [1.993, 6.618, 17.514], [8.025, 7.389, 21.64], [6.3, 0.684, 18.475], [6.692, 5.676, 19.914], [5.293, 0.391, 21.84], [-0.05, 2.322, 18.306], [5.042, 9.397, 18.438], [6.526, 7.382, 16.124], [3.352, 6.955, 13.284], [1.239, 3.849, 17.939], [6.053, 6.222, 11.469], [2.292, 0.442, 15.543], [1.333, 2.218, 19.854], [9.6, 7.407, 18.156], [3.177, 6.608, 16.13], [7.629, 0.766, 14.601], [8.437, 3.963, 14.372], [9.484, 7.51, 15.336], [1.764, 9.338, 14.946], [0.395, 8.694, 16.061], [5.057, 1.69, 13.25], [5.453, 7.9, 11.74], [1.419, 5.678, 19.769], [1.264, 9.622, 13.246], [2.699, 5.587, 14.446], [9.902, 4.069, 15.379], [9.256, 10.124, 12.505], [4.614, 3.592, 10.612], [5.719, 9.118, 16.524], [4.989, 2.16, 18.092], [7.98, 0.823, 12.84], [9.724, 7.583, 13.56], [5.763, 4.154, 14.488], [5.041, 2.538, 14.839], [1.485, 1.969, 15.386], [8.174, 3.907, 11.403], [7.937, 8.121, 11.657]]}, "run_times": ["melt and quench of 2 cells with the learned potential PET-MAD, 64 runs (174 atoms): 2,351 to 6,699 s each on 4 vCPUs (AMD EPYC, Intel Xeon).", "r²SCAN relaxation, 128 runs (174 atoms): 99 to 1,350 s each on 16 vCPUs (AMD EPYC, Intel Xeon).", "HSE06 single point, 4 runs (174 atoms): 418 to 975 s each on 16 vCPUs (AMD EPYC, Intel Xeon)."]}